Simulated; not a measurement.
{"formula": "HfNb5C6", "space_group": "C2/m", "property": "optical response and colour of a metal", "method": {"name": "r²SCAN", "program": "dft", "known_error": "In our tests on 21 metals, its reflectance near 633 nm missed the measured one by 4 percentage points in the median, but by 19 to 28 in copper, TiN and AuAl₂, and in an earlier test by 38 in VN."}, "notes": ["The spectrum is that of independent particles, without local fields or spin–orbit coupling. The free electrons' damping isn't calculated, but taken as 0.1 eV. The transitions between bands are smeared by 0.1 eV, and their lifetimes, which would smooth peaks and dips, are left out.", "A reflectance is a flat surface's at normal incidence, and the colour is that of its mirror reflection in daylight. They and ε are means over polarisations. The film is free-standing and has that mean ε, and the sunlight is AM1.5G. The sphere is far smaller than the wavelength, and a value for a range is a mean over photon energy. The dip is the lowest clear local minimum from 390 to 750 nm, and its place is only rough.", "The lowest plasmon is taken as the first energy at which ε₁ rises through zero with an ε₂ under 2, or under 5 if that zero is sharp. The strongest peak of energy loss can lie far higher. Over 8 eV ε₁ often grazes zero, so the plasmon can be many eV wide, and another zero could have counted. Its energy hasn't been tested against measurement."], "values": {"unscreened_plasma_energy_of_free_electrons_eV": 5.93, "least_unscreened_plasma_energy_over_polarisations_eV": 5.56, "polarisation_of_plasmon_and_onset": "none, as they are those of the mean ε", "lowest_plasmon_eV": 18.02, "interband_onset_eV": null, "reflectance_percent": {"450 nm": 32, "550 nm": 36, "633 nm": 46, "650 nm": 47}, "permittivity_at_633_nm": {"ε1": -1.8, "ε2": 9.3}, "dip_in_reflectance": {"wavelength_nm": 480, "reflectance_percent": 31}, "interband_ε2": {"0.5 eV": 64, "0.75 eV": 24, "1 eV": 13, "1.25 eV": 11, "1.5 eV": 9.6, "2 eV": 8.8, "3 eV": 8.6, "5 eV": 13}, "plasmonic_quality_−ε1/ε2_at_633_nm": 0.19, "colour_CIELAB": {"L*": 68, "a*": 7, "b*": 7, "C*": 10}, "sunlight_absorbed_by_an_opaque_piece_percent": 41, "daylight_through_a_10_nm_film_percent": 46, "width_of_hyperbolic_range_eV": 0.0, "absorption_of_a_small_sphere_in_water_um2_per_um3": {"400 to 700 nm": 19, "700 to 1350 nm": 7.6}, "mean_interband_ε2_from_800_to_2500_nm": 19}, "structure": {"cell": {"a": 5.517, "b": 9.556, "c": 5.519, "beta": 109.46}, "sites": [["Hf", "2a", 0, 0, 0], ["Nb", "2d", 0, 0.5, 0.5], ["Nb", "4g", 0, 0.3333, 0], ["Nb", "4h", 0, 0.1663, 0.5], ["C", "4i", 0.2522, 0, 0.7504], ["C", "8j", 0.2481, 0.3324, 0.7469]], "relaxed_in": "r²SCAN", "starting_structure": "a calculated one from the Alexandria database"}, "ground_state": {"method": "r²SCAN", "program": "dft", "energy_above_hull_meV_per_atom": 3, "magnetic_order": "none"}, "notes_on_the_results": {"notes": ["The free electrons' plasma energy is 5.93 eV (6.1 at 54° from c, 6.1 along b and 5.6 at 35° from a). The mean ε₁ first rises through zero at 2.16 eV, but with an ε₂ of 8.5 that is too damped to count as a plasmon. The lowest zero that is sharp, or has little loss, is the plasmon at 18.02 eV.", "Up to 8 eV, the mean ε₂ of the transitions between bands has a local peak of 17 at 4.2 eV. It is already over 1 at 0.3 eV, the lowest energy that is looked at, so no onset is given. A clear window, in which it stays under 1 just above the plasmon, is looked for only where the plasmon lies under 5 eV.", "Between 0.5 and 5 eV, a small sphere of it in water absorbs with its most prominent peak at 2.16 eV, where its cross-section for each volume is 23 μm² per μm³ and ε is 0.25 + 8.2i for the polarisation that absorbs most. By 5 eV that cross-section has risen further, to 39. The sphere's plasmon needs ε₁ near −3.5 and a small ε₂.", "From 5.07 eV to 5.47 eV, ε₁ is negative for one polarisation and positive for another, and that is the widest of several such stretches. But to count as hyperbolic it has to be larger in size than ε₂ in both, and no such range is 0.05 eV wide. Within that stretch it comes nearest at 5.31 eV, where ε is −0.12 + 12i nearly perpendicular to the ab plane and 0.12 + 11i at 5° from a."]}, "run_times": {"this_property": ["r²SCAN single point with independent-particle optics (12 atoms, 8×8×8 k-mesh, 75 empty bands): 19 min on 16 vCPUs (AMD EPYC)."]}}